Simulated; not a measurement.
{"formula": "CaAgInF6", "space_group": "P4_2nm", "property": "piezoelectric response", "method": {"name": "r²SCAN, from the Berry phases and stresses of strained cells, the Born charges and the vibrations at Γ, at 0 K", "program": "dft", "known_error": "In our tests of r²SCAN on three crystals like wurtzite, d₃₃ was 2 to 20% from the measured one, and a soft crystal's coefficients, or those whose electrons' and atoms' parts largely cancel, can be much further off."}, "notes": ["The coefficients are the independent ones of one domain, in Voigt's notation, with x along a and y in the plane of a and b. e is for a held strain, and d for a free crystal. Both change sign in the inverted crystal.", "The remaining notes are on the crystal's structure and ground state.", "r²SCAN puts Cu's and Ag's filled d levels too high, so such a compound's gap is typically 1 to 2 eV too narrow, and can close."], "caution": "Some of these results are doubtful; see the notes after them.", "structure": {"cell": {"a": 5.205, "c": 10.516}, "sites": [["Ag", "2a", 0, 0, 0], ["Ca", "2a", 0, 0, 0.3303], ["In", "2a", 0, 0, 0.6659], ["F", "4c", 0.1777, 0.1777, 0.51], ["F", "4c", 0.1974, 0.1974, 0.8078], ["F", "4c", 0.2182, 0.2182, 0.179]], "relaxed_in": "r²SCAN", "starting_structure": "a calculated one from the Alexandria database"}, "values": {"largest_longitudinal_e_C_per_m2": 0.02, "largest_longitudinal_d_pC_per_N": 0.8, "largest_shear_d_pC_per_N": 1.2, "size_of_hydrostatic_d_pC_per_N": 0.4, "largest_longitudinal_g_mV_m_per_N": 15.6, "largest_thickness_coupling_k2_percent": 0.0, "largest_shear_thickness_coupling_k2_percent": 0.1, "largest_clamped_film_e31f_C_per_m2": 0.05, "largest_harvesting_figure_GPa": 0.04, "e_C_per_m2": {"e15": -0.01, "e31": -0.03, "e33": 0.02}, "d_pC_per_N": {"d15": -1.0, "d31": -0.6, "d33": 0.8}, "elastic_constants_GPa": {"C11": 74.9, "C12": 63.9, "C13": 60.6, "C33": 119, "C44": 10.4, "C66": 53.0}}, "ground_state": {"method": "r²SCAN", "program": "dft", "energy_above_hull_meV_per_atom": 37, "magnetic_order": "none"}, "notes_on_the_results": {"notes": ["The longitudinal e is largest in size along c, at +0.02 C/m². Of that, +0.01 comes from the electrons with the atoms held, and +0.01 from the atoms' shifts.", "A plate's most nearly longitudinal thickness vibration has a coupling k² of under 0.1%, however the plate is cut. A shear thickness vibration's k² is up to 0.1%, with the normal along (x, y, z) = (0.52, 0.00, 0.85). Its motion is along (x, y, z) = (0.92, 0.00, −0.39), with an e of 0.02 C/m² in size and a stiffness at zero field of 14.6 GPa. The static permittivity along that normal is 5.9.", "In a film that its substrate holds in the plane, the transverse coefficient e₃₁,f, which is the charge on its faces for a stretch in the plane, is up to 0.05 C/m² in size, with the film's normal along (x, y, z) = (0.22, 0.22, 0.95). The harvesting figure e₃₁,f²/ε is under 0.1 GPa.", "In size, the largest longitudinal d is 0.8 pC/N, along c. The largest voltage coefficient g of a plate with electrodes on its faces, which is d over the free crystal's permittivity, both along its normal, is 15.6 mV m/N, along c. The largest shear coefficient of any cut is 1.2 pC/N in size, with the field along any direction 31° from c, and the shear in a plane that contains the field. The hydrostatic coefficient, which is the polarisation that an equal pressure on all sides gives, is 0.4 pC/N in size. For a field along the polar axis, in whichever sense gives the larger result, the least of the three principal strain coefficients is −0.6 pC/N. That is no further from zero than its error of 0.8 pC/N, so its sign isn't settled.", "No total e here reaches 0.1 C/m², and two programs' values can differ by 0.02 C/m², so e and the figures that follow from it are rough.", "The lowest vibration at Γ, at 15 cm⁻¹, is too near zero to tell whether the crystal would distort."]}, "run_times": {"this_property": ["r²SCAN DFPT Γ-point phonons, permittivity and Born charges with their ground state (18 atoms, 75 k-points, further k-points of its own for the field's response): 1.8 min on 16 vCPUs (AMD EPYC).", "r²SCAN single point with Berry-phase polarisation, 5 runs (18 atoms, 75 k-points): 13 to 25 s each on 4 vCPUs (AMD EPYC), summing to 1.7 min.", "Together these used 35 vCPU-minutes."]}}